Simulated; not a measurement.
{"formula": "CsTaV2O8", "space_group": "P2_1/m", "property": "Bader charges", "method": {"name": "r²SCAN, with Bader's analysis of the density", "program": "our DFT code", "known_error": "In our tests on over 100 crystals, our DFT code's and VASP's mean charges of an element differed by 0.01 e in the median, and by about 0.3 e at most, in perchlorates, where our DFT code's match a calculation with all the electrons."}, "notes": ["Sites are numbered by element in the order of the structure's list, and are given only where an element's atoms differ by 0.05 e or more.", "A Bader charge is not an oxidation state: in a salt it's usually smaller, and in an alloy it also counts how the atoms share the space.", "Our own script averages the atoms' charges, and gives any maximum of the density on a bond between two like atoms of a non-metal or metalloid to those atoms.", "The values leave out spin–orbit coupling.", "The remaining notes are on the crystal's structure and ground state.", "In a chromate or an alkali metal's vanadate, the gap in r²SCAN can be too wide, as four were by 15 to 23% in our tests."], "values": {"mean_charges_e": {"Cs": 0.92, "Ta": 3.1, "V": 2.28, "O": -1.07}, "charges_of_unlike_sites_e": {"O1": -1.11, "O2": -0.92, "O3": -0.93, "O4": -1.1, "O5": -0.85, "O6": -1.2, "O7": -0.86, "O8": -1.12, "O9": -1.13, "O10": -1.14, "O11": -1.13, "O12": -1.13}, "mean_basin_volumes_Å3": {"Cs": 36.6, "Ta": 9.0, "V": 7.8, "O": 17.5}}, "structure": {"cell": {"a": 9.092, "b": 5.637, "c": 16.68, "beta": 105.85}, "sites": [["Cs", "2e", 0.0072, 0.25, 0.1092], ["Cs", "2e", 0.4666, 0.25, 0.3813], ["Ta", "2e", 0.5759, 0.25, 0.153], ["Ta", "2e", 0.9095, 0.25, 0.3487], ["V", "2e", 0.2084, 0.25, 0.5406], ["V", "2e", 0.292, 0.25, 0.9453], ["V", "2e", 0.6594, 0.25, 0.8387], ["V", "2e", 0.8921, 0.25, 0.7057], ["O", "2e", 0.1125, 0.25, 0.4364], ["O", "2e", 0.1185, 0.25, 0.9533], ["O", "2e", 0.3905, 0.25, 0.5494], ["O", "2e", 0.4188, 0.25, 0.0424], ["O", "2e", 0.7304, 0.25, 0.9378], ["O", "2e", 0.7216, 0.25, 0.2608], ["O", "2e", 0.7541, 0.25, 0.6219], ["O", "2e", 0.8168, 0.25, 0.7937], ["O", "4f", -0.0006, 0.0055, 0.2895], ["O", "4f", 0.1639, 0.5039, 0.5894], ["O", "4f", 0.3142, 0.5018, 0.888], ["O", "4f", 0.448, 0.0057, 0.1911]], "relaxed_in": "r²SCAN", "starting_structure": "a calculated one from the Materials Project"}, "ground_state": {"method": "r²SCAN", "program": "our DFT code", "energy_above_hull_meV_per_atom": 5, "magnetic_order": "none"}, "notes_on_the_results": {"notes": ["The basins leave out 2% of the cell, where the density is under 0.001 electrons per bohr³.", "The remaining notes are on the crystal's structure and ground state.", "The crystal lies 5 meV per atom above another structure of this formula, one from Alexandria in space group P-3m1."]}, "run_times": {"this_property": ["Our DFT code, r²SCAN single point with Bader charges (48 atoms, 60 k-points): 50 s on 16 vCPUs (AMD EPYC)."]}}